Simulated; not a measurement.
{"series": "Exchange of hydroxide, oxide or water for H₃PO₄, to give Nb(V) with n × phosphate, at a net charge of 0", "what_changes": "the number of ligands, n", "about": "These values are gathered from the members' own records, and the series may have further members that aren't given here. A pair of members is compared in the methods that have both. The methods disagree on it if two put it in opposite orders, each by more than any stated margin, and it's otherwise too close to tell if one is within that margin. Signs are counted likewise. A percentage is null where the mean size is within the margin. Agreement between methods doesn't show that they're right.", "quantities": [{"quantity": "log₁₀ K of exchange, with 12 outer waters", "methods_and_checks": ["Single points in def2-TZVPD and SMD water, with any CCSD(T) in a local approximation (DLPNO) and near its basis limit, on B3LYP-D4's structures and vibrations of the lowest forms that a learned potential proposed, at 25 °C. Any CCSD(T) has ωB97M-V's outer waters. All methods share their arrangements, which scatter by about 6 kJ/mol a solute, so small differences between members may be chance. We found too few measured constants of this sort to check it. As a rough guide, this is the check of our binding constants. Against 553 binding constants that were measured, or follow from measured constants, ωB97M-V's values with 12 outer waters were 2.5 powers of ten off on average (50% of their mean size), with a mean error of +1.8.", {"for": ["n = 1"], "about": "The local approximation can err more for a metal's oxo ions than for other species. On seven such reactions it was within 0.04 eV of canonical CCSD(T) for four, and off by 1.0, 2.2 and 2.3 powers of ten for the rest, the last being for HMnO₄'s pKa with no outer waters, which it puts at −2.0 against the canonical −4.3 (about 50% off)."}], "members": [{"member": "n = 1", "note": "[NbO(OH)₃(H₂O)₂] + H₃PO₄ ⇌ [NbO(H₂PO₄)(OH)₂(H₂O)₂] + H₂O.", "ωB97M-V": 4.8, "PBE0-D3(BJ)": 3.3, "r²SCAN-D4": 2.4, "CCSD(T)": 5.3}, {"member": "n = 2", "note": "[NbO(H₂PO₄)(OH)₂(H₂O)₂] + H₃PO₄ ⇌ [NbO(H₂PO₄)₂(OH)(H₂O)₂] + H₂O.", "ωB97M-V": 3.2, "PBE0-D3(BJ)": 3.8, "r²SCAN-D4": 2.3}], "agreement": {"margin": 0.5, "all methods": {"on_each_member's_sign": {"agree": 2, "disagree": 0}, "on_each_pair's_order": {"agree": 0, "disagree": 0, "too_close_to_tell": 1}}, "PBE0-D3(BJ) against ωB97M-V": {"on_each_member's_sign": {"agree": 2, "disagree": 0}, "on_each_pair's_order": {"agree": 0, "disagree": 0, "too_close_to_tell": 1}, "mean_difference": -0.45, "mean_absolute_difference_as_percent_of_the_mean_size": 26.2, "mean_absolute_difference_in_changes_between_members_as_percent_of_their_mean_size": 131.2}, "r²SCAN-D4 against ωB97M-V": {"on_each_member's_sign": {"agree": 2, "disagree": 0}, "on_each_pair's_order": {"agree": 0, "disagree": 0, "too_close_to_tell": 1}, "mean_difference": -1.65, "mean_absolute_difference_as_percent_of_the_mean_size": 41.2, "mean_absolute_difference_in_changes_between_members_as_percent_of_their_mean_size": 93.7}}}, {"quantity": "log₁₀ K of exchange, with no outer waters", "methods_and_checks": ["Single points in def2-TZVPD and SMD water, with any CCSD(T) in a local approximation (DLPNO) and near its basis limit, on B3LYP-D4's structures and vibrations of the lowest forms that a learned potential proposed, at 25 °C. Each species' form was chosen by ωB97M-V, allowing for outer waters, and so needn't be its lowest without them, or in another method. We found too few measured constants of this sort to check it. As a rough guide, this is the check of our binding constants. Against 553 binding constants that were measured, or follow from measured constants, ωB97M-V's values with no outer waters were 9.3 powers of ten off on average (185% of their mean size), with a mean error of +9.3.", {"for": ["n = 1"], "about": "The local approximation can err more for a metal's oxo ions than for other species. On seven such reactions it was within 0.04 eV of canonical CCSD(T) for four, and off by 1.0, 2.2 and 2.3 powers of ten for the rest, the last being for HMnO₄'s pKa with no outer waters, which it puts at −2.0 against the canonical −4.3 (about 50% off)."}], "members": [{"member": "n = 1", "note": "[NbO(OH)₃(H₂O)₂] + H₃PO₄ ⇌ [NbO(H₂PO₄)(OH)₂(H₂O)₂] + H₂O.", "ωB97M-V": 6.6, "PBE0-D3(BJ)": 6.9, "r²SCAN-D4": 6.3, "LC-ωPBE-D3(BJ)": 7.3, "CCSD(T)": 7.2}, {"member": "n = 2", "note": "[NbO(H₂PO₄)(OH)₂(H₂O)₂] + H₃PO₄ ⇌ [NbO(H₂PO₄)₂(OH)(H₂O)₂] + H₂O.", "ωB97M-V": 6.1, "PBE0-D3(BJ)": 6.9, "r²SCAN-D4": 6.4, "LC-ωPBE-D3(BJ)": 7.3}], "agreement": {"margin": 0.5, "all methods": {"on_each_member's_sign": {"agree": 2, "disagree": 0}, "on_each_pair's_order": {"agree": 0, "disagree": 0, "too_close_to_tell": 1}}, "PBE0-D3(BJ) against ωB97M-V": {"on_each_member's_sign": {"agree": 2, "disagree": 0}, "on_each_pair's_order": {"agree": 0, "disagree": 0, "too_close_to_tell": 1}, "mean_difference": 0.55, "mean_absolute_difference_as_percent_of_the_mean_size": 8.7, "mean_absolute_difference_in_changes_between_members_as_percent_of_their_mean_size": null}, "r²SCAN-D4 against ωB97M-V": {"on_each_member's_sign": {"agree": 2, "disagree": 0}, "on_each_pair's_order": {"agree": 0, "disagree": 0, "too_close_to_tell": 1}, "mean_difference": 0.0, "mean_absolute_difference_as_percent_of_the_mean_size": 4.7, "mean_absolute_difference_in_changes_between_members_as_percent_of_their_mean_size": null}, "LC-ωPBE-D3(BJ) against ωB97M-V": {"on_each_member's_sign": {"agree": 2, "disagree": 0}, "on_each_pair's_order": {"agree": 0, "disagree": 0, "too_close_to_tell": 1}, "mean_difference": 0.95, "mean_absolute_difference_as_percent_of_the_mean_size": 15.0, "mean_absolute_difference_in_changes_between_members_as_percent_of_their_mean_size": null}}}, {"quantity": "the product's shortest bond from the centre to that ligand, in Å", "methods_and_checks": ["B3LYP-D4 in C-PCM water, with no outer waters. Each species' form was chosen by ωB97M-V, allowing for outer waters, and so needn't be its lowest without them, or in another method."], "members": [{"member": "n = 1", "note": "In [NbO(H₂PO₄)(OH)₂(H₂O)₂].", "B3LYP-D4": 2.081}, {"member": "n = 2", "note": "In [NbO(H₂PO₄)₂(OH)(H₂O)₂].", "B3LYP-D4": 2.002}]}]}